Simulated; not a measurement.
{"material": "amorphous Y₀.₈B₀.₂O₁.₅ on 4H-SiC", "family": "amorphous insulators on GaN and silicon carbide", "design": {"channel": "4H-SiC", "host": "Y", "guest": "B", "share": 0.2, "nitrogen": 0}, "what": "one cell of amorphous Y₀.₈B₀.₂O₁.₅", "formula": "Y32B8O60", "method": "Quenched from the melt with the learned potential PET-MAD, which also gave the vibrations, and relaxed with its cell in r²SCAN (our DFT code). The gap with vibrations is from one snapshot, so its difference from the gap at rest is noisy. A gap is at Γ. It passes over one filled level for every 20 anions, and up to as many empty ones that are spread over fewer than ten atoms. The optical permittivity is from r²SCAN in VASP.", "check_against_measurements": {"summary": "Barriers for holes were compared with 18 photoemission values from three groups, mostly of simple oxides on GaN. A change of insulator within one group's values was 0.63 eV off, against 1.03 eV for predicting no change, but among the metal oxides alone it was hardly better than predicting no change. Barriers for electrons failed the same check (1.6 eV off, no better than no change), and oxynitrides, the interface's own dipole and the other properties are unchecked.", "properties": {"barrier for holes": {"bar": "missed, with an error in a change of 0.63 eV, where 0.5 was allowed and predicting no change gives 1.03", "least_change_taken_as_resolved": "0.65 eV"}}, "failed": {"barrier for electrons": "an error in a change of 1.63 eV, against a bar of 0.50 and 1.60 for predicting no change"}}, "known_limit": "Against 12 measured cases on GaN and SiC, ten of this method's conduction edges were within about 0.8 eV, as often high as low. MgO's was about 3 eV too low, and that of an oxide of Al and Ti 1.5 eV too high. So a change in the barrier for electrons between insulators was no better than predicting none.", "caveats": ["By our own rule, a cell is partly crystallised if its cations' strongest Bragg peak is over half a perfect crystal's. Glassy ones have 0.15 to 0.4 of it, and some lie between.", "The hybrid's gaps of these glasses can miss those of real films by about 2 eV either way. Silica's is 9.9 eV against a measured 8.9 (Afanas'ev and Stesmans, 2000), and MgO's barriers on GaN are 2.3 eV for holes and 0.1 for electrons, against a measured 1.2 and 2.8 (Supardan and colleagues, 2019)."], "quench_ps": 13.8, "partly_crystallised": false, "density_g_cm3": 4.525, "optical_permittivity_zz": 3.46, "gap_ev": {"r2scan": 4.229, "hse06": 5.247, "dielectric_dependent_pbe0": 6.334, "dielectric_dependent_pbe0_with_vibrations": 6.117}, "cations": {"B": {"anions_around": 3.0, "median_bond_angstrom": 1.383}, "Y": {"anions_around": 6.438, "median_bond_angstrom": 2.314}}, "largest_force_left_ev_angstrom": 0.05, "structure_from_learned_potential": {"lattice_angstrom": [[11.275, 0.0, 0.0], [0.0, 11.275, 0.0], [0.0, 0.0, 11.275]], "sites_fractional": [["O", 0.6123, 0.9451, 0.1761], ["Y", 0.4578, 0.7235, 0.5109], ["O", 0.9839, 0.0653, 0.872], ["O", 0.0547, 0.6158, 0.5393], ["Y", 0.9415, 0.4489, 0.8524], ["Y", 0.3738, 0.9663, 0.6598], ["O", 0.1254, 0.5287, 0.8771], ["Y", 0.4404, 0.1941, 0.813], ["O", 0.5433, 0.4846, 0.281], ["O", 0.0873, 0.4032, 0.3345], ["Y", 0.4631, 0.3118, 0.2114], ["O", 0.8245, 0.9746, 0.2942], ["Y", 0.1939, 0.981, 0.4492], ["O", 0.6053, 0.5688, 0.7809], ["O", 0.6143, 0.7852, 0.8979], ["B", 0.565, 0.2322, 0.0137], ["Y", 0.1655, 0.5225, 0.2153], ["Y", 0.9822, 0.9571, 0.7146], ["O", 0.3043, 0.1895, 0.2167], ["Y", 0.0281, 0.4327, 0.514], ["O", 0.6317, 0.2687, 0.1065], ["O", 0.7834, 0.9208, 0.7819], ["Y", 0.2679, 0.4124, 0.9538], ["B", 0.9057, 0.247, 0.7078], ["O", 0.5077, 0.3846, 0.7627], ["O", 0.8485, 0.5383, 0.7203], ["O", 0.8294, 0.2818, 0.7974], ["O", 0.5607, 0.0681, 0.6569], ["O", 0.4147, 0.7854, 0.03], ["Y", 0.4577, 0.9722, 0.2931], ["Y", 0.0528, 0.8175, 0.2509], ["O", 0.6649, 0.3096, 0.5246], ["B", 0.5074, 0.4621, 0.393], ["O", 0.4504, 0.2767, 0.0035], ["O", 0.0612, 0.0307, 0.2689], ["O", 0.2609, 0.2717, 0.8309], ["O", 0.3937, 0.0324, 0.1061], ["O", 0.1736, 0.0148, 0.6547], ["O", 0.8534, 0.9235, 0.5533], ["Y", 0.7122, 0.8193, 0.2856], ["Y", 0.3785, 0.4236, 0.6051], ["Y", 0.558, 0.937, 0.9921], ["B", 0.2991, 0.7687, 0.294], ["O", 0.5277, 0.534, 0.4908], ["O", 0.5852, 0.8635, 0.4284], ["O", 0.9999, 0.3241, 0.6891], ["Y", 0.7019, 0.4987, 0.6109], ["O", 0.9076, 0.4137, 0.0541], ["Y", 0.4863, 0.6282, 0.1342], ["Y", 0.5147, 0.1789, 0.5006], ["O", 0.2104, 0.6889, 0.3043], ["O", 0.2012, 0.0976, 0.055], ["O", 0.1009, 0.1639, 0.4653], ["O", 0.3711, 0.2183, 0.6289], ["O", 0.4373, 0.362, 0.4149], ["O", 0.3844, 0.0312, 0.4648], ["O", 0.4002, 0.9969, 0.8554], ["Y", 0.0642, 0.7073, 0.9355], ["B", 0.7678, 0.3109, 0.4579], ["O", 0.1133, 0.3659, 0.0872], ["O", 0.8032, 0.2166, 0.3874], ["O", 0.0019, 0.7677, 0.7488], ["B", 0.5246, 0.4886, 0.8242], ["O", 0.9637, 0.2314, 0.1479], ["O", 0.4178, 0.7373, 0.2969], ["Y", 0.0003, 0.0491, 0.0621], ["O", 0.2875, 0.8169, 0.5469], ["B", 0.2995, 0.1094, 0.1228], ["Y", 0.7705, 0.7128, 0.8052], ["O", 0.5991, 0.1453, 0.9328], ["Y", 0.8513, 0.5903, 0.1355], ["O", 0.8779, 0.6358, 0.9485], ["O", 0.2436, 0.7752, 0.8413], ["O", 0.0437, 0.866, 0.4438], ["Y", 0.7876, 0.0987, 0.8616], ["O", 0.729, 0.7042, 0.5945], ["O", 0.0861, 0.8692, 0.0519], ["Y", 0.9107, 0.7365, 0.5089], ["O", 0.8042, 0.0532, 0.0441], ["Y", 0.7265, 0.1201, 0.2114], ["O", 0.6735, 0.6707, 0.1564], ["O", 0.4494, 0.5253, 0.9158], ["O", 0.3599, 0.6091, 0.6639], ["O", 0.5478, 0.151, 0.3071], ["O", 0.0408, 0.6431, 0.1318], ["Y", 0.4448, 0.7133, 0.8306], ["Y", 0.1717, 0.2168, 0.6616], ["Y", 0.271, 0.9155, 0.9822], ["Y", 0.9215, 0.0584, 0.4351], ["O", 0.5005, 0.8185, 0.6712], ["B", 0.9927, 0.3372, 0.0952], ["O", 0.8328, 0.415, 0.4715], ["O", 0.3396, 0.4799, 0.1377], ["O", 0.8969, 0.1412, 0.6498], ["O", 0.8815, 0.7137, 0.3087], ["Y", 0.1829, 0.6958, 0.6609], ["Y", 0.1183, 0.2204, 0.2765], ["O", 0.2006, 0.3957, 0.5855], ["Y", 0.6702, 0.9094, 0.6153], ["O", 0.2674, 0.8858, 0.2791]]}, "structure_after_r2scan": {"lattice_angstrom": [[11.353, 0.032, 0.116], [0.032, 11.296, -0.09], [0.116, -0.09, 11.138]], "sites_fractional": [["O", 0.6141, 0.9452, 0.173], ["Y", 0.4609, 0.7234, 0.506], ["O", 0.9848, 0.062, 0.8719], ["O", 0.0575, 0.6151, 0.5322], ["Y", 0.9411, 0.4508, 0.8536], ["Y", 0.3711, 0.9652, 0.6572], ["O", 0.1251, 0.5259, 0.8793], ["Y", 0.4401, 0.1921, 0.8119], ["O", 0.5442, 0.4842, 0.2765], ["O", 0.0873, 0.4026, 0.3366], ["Y", 0.4607, 0.3124, 0.211], ["O", 0.8315, 0.9751, 0.2829], ["Y", 0.1933, 0.9856, 0.4465], ["O", 0.6082, 0.5623, 0.7843], ["O", 0.6105, 0.785, 0.8935], ["B", 0.5647, 0.2304, 0.0119], ["Y", 0.1643, 0.5226, 0.2174], ["Y", 0.9832, 0.9571, 0.7099], ["O", 0.305, 0.1902, 0.2215], ["Y", 0.0289, 0.4313, 0.5194], ["O", 0.6306, 0.267, 0.105], ["O", 0.7833, 0.92, 0.782], ["Y", 0.2675, 0.412, 0.9548], ["B", 0.9055, 0.2464, 0.7116], ["O", 0.4968, 0.386, 0.7677], ["O", 0.8542, 0.5386, 0.7153], ["O", 0.8292, 0.2843, 0.8027], ["O", 0.557, 0.0686, 0.6574], ["O", 0.4123, 0.7864, 0.0292], ["Y", 0.4583, 0.9703, 0.2925], ["Y", 0.0541, 0.8167, 0.2525], ["O", 0.6629, 0.3115, 0.5285], ["B", 0.5117, 0.4632, 0.3914], ["O", 0.4515, 0.2762, 0.0032], ["O", 0.0636, 0.029, 0.2731], ["O", 0.2591, 0.2657, 0.8366], ["O", 0.3934, 0.0324, 0.1061], ["O", 0.1736, 0.0163, 0.6528], ["O", 0.8479, 0.923, 0.5478], ["Y", 0.7156, 0.8228, 0.2828], ["Y", 0.3788, 0.4256, 0.6061], ["Y", 0.5538, 0.9387, 0.9893], ["B", 0.3004, 0.7701, 0.2914], ["O", 0.5349, 0.5356, 0.4893], ["O", 0.5864, 0.8659, 0.4272], ["O", 0.0012, 0.3201, 0.6929], ["Y", 0.7042, 0.5004, 0.6105], ["O", 0.9099, 0.414, 0.0579], ["Y", 0.4888, 0.6276, 0.1292], ["Y", 0.5159, 0.1791, 0.5004], ["O", 0.2118, 0.6911, 0.3004], ["O", 0.199, 0.0959, 0.0639], ["O", 0.0979, 0.1672, 0.4671], ["O", 0.3709, 0.2215, 0.6284], ["O", 0.4413, 0.3643, 0.4157], ["O", 0.3828, 0.0343, 0.4647], ["O", 0.3968, 0.9961, 0.8553], ["Y", 0.0648, 0.7067, 0.9327], ["B", 0.7667, 0.3071, 0.4615], ["O", 0.1137, 0.3638, 0.0885], ["O", 0.7978, 0.2104, 0.3898], ["O", 0.0022, 0.768, 0.743], ["B", 0.5225, 0.489, 0.8285], ["O", 0.9639, 0.2309, 0.1486], ["O", 0.4184, 0.7381, 0.2949], ["Y", 0.996, 0.0461, 0.0647], ["O", 0.291, 0.8181, 0.539], ["B", 0.2992, 0.1089, 0.1267], ["Y", 0.7712, 0.714, 0.8069], ["O", 0.5985, 0.1418, 0.9298], ["Y", 0.8534, 0.5911, 0.1379], ["O", 0.8795, 0.6353, 0.9482], ["O", 0.2418, 0.7764, 0.8381], ["O", 0.0459, 0.8668, 0.452], ["Y", 0.7886, 0.0993, 0.8608], ["O", 0.7289, 0.7046, 0.5986], ["O", 0.0837, 0.8676, 0.0524], ["Y", 0.9114, 0.7352, 0.5125], ["O", 0.8039, 0.0548, 0.0425], ["Y", 0.7243, 0.1211, 0.2111], ["O", 0.6752, 0.6711, 0.1566], ["O", 0.4491, 0.5322, 0.9222], ["O", 0.3602, 0.6129, 0.6592], ["O", 0.5465, 0.1498, 0.3058], ["O", 0.0419, 0.6428, 0.1315], ["Y", 0.4413, 0.7146, 0.8282], ["Y", 0.174, 0.2179, 0.6635], ["Y", 0.2689, 0.9152, 0.9849], ["Y", 0.9212, 0.057, 0.4322], ["O", 0.4979, 0.8191, 0.6689], ["B", 0.9937, 0.3367, 0.0969], ["O", 0.836, 0.4072, 0.4741], ["O", 0.3386, 0.4778, 0.1409], ["O", 0.8936, 0.1399, 0.6537], ["O", 0.8822, 0.7155, 0.3106], ["Y", 0.1838, 0.6999, 0.6511], ["Y", 0.1177, 0.2205, 0.2745], ["O", 0.2011, 0.3986, 0.5905], ["Y", 0.6681, 0.9085, 0.6178], ["O", 0.2692, 0.887, 0.2758]]}, "run_times": ["r²SCAN and HSE06 on the channel's crystal in our DFT code (8 atoms): 8 s on 16 vCPUs (Intel Xeon).", "melt, quench and vibrations of the glass with PET-MAD, 6 runs (100 atoms): 907 to 968 s each on 4 vCPUs (Intel Xeon).", "r²SCAN relaxation of the glass in our DFT code, 6 runs (100 atoms): 92 to 464 s each on 16 vCPUs (AMD EPYC, Intel Xeon).", "levels of the glass in our DFT code, once with HSE06 and twice with dielectric-dependent PBE0, 6 runs (100 atoms): 196 to 310 s each on 16 vCPUs (AMD EPYC, Intel Xeon).", "melt and quench of the insulator on the channel with PET-MAD, 10 runs (280 atoms): 703 to 1,833 s each on 16 vCPUs (AMD EPYC).", "r²SCAN relaxation of the stack in our DFT code, 10 runs (376 atoms): 178 to 495 s each on 16 vCPUs (AMD EPYC, Intel Xeon)."]}